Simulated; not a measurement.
{"step": "CH3NH2* → CH3NH* + H*", "face": "NiSi(111)", "about": "Part of a network of reactions for the thermal atomic layer deposition of NiSi on itself. The slab was cut from the crystal at rev-vdW-DF2's lattice (a = 5.156, b = 3.364, c = 5.600 Å), and is 8.2 Å thick, with its lowest 57% of atoms held and Ni and Si outermost. In rev-vdW-DF2 it had the lowest surface energy, by only 1 to 3%, of 39 endings of 9 low-index faces that aren't polar, each in its smallest cell, at chemical potentials midway between those of the film's equilibria with its two neighbouring solids. In rev-vdW-DF2's tests of this slab with Cl, CO and an adatom, a finer k-mesh than the energies' moved an energy of adsorption by up to 0.01 eV (0.8%), a wider cell (where the site was the same) by 0.009 eV (0.7%), and more held layers by 0.03 eV (2.3%), where the percentages are of those energies' mean size.", "method": "Plane-wave PAW DFT in our DFT code. rev-vdW-DF2 made the structures and vibrations, from starts that learned potentials proposed, and r²SCAN+rVV10, optB88-vdW and RPBE are single points on those structures. optB88-vdW is close kin to rev-vdW-DF2, so their agreement shows little, and RPBE has no dispersion, so it binds large fragments too weakly. A star marks what is adsorbed. Each fragment is alone in its cell on a clean face, where a film that grows is crowded and rough. Energies are electronic, with no zero-point energy unless they say so. The slab is Ni42Si48, with its lowest 51 atoms held, in a cell of 1.16 nm² by 25 Å, with a dipole correction. Its k-mesh is 2×2 shifted for structures and 3×3 shifted for energies, which are extrapolated from a Gaussian smearing of 0.2 eV. Each energy had a search for lower electronic states. rev-vdW-DF2's also tested for a magnet, and the other methods have spin only where it found one. Wavenumbers are with the slab held still, so by the reduced mass the stretch of a bond to one of its atoms is too low, by up to about half where that atom is much the lighter. Reactants and products are each at their lowest found, and apart, from runs that aren't among those timed here. Free molecules and solids were relaxed in rev-vdW-DF2 too, in cells and meshes of their own, and each method has one cutoff for them and the slab. Atoms count as bonded within 1.22 times the sum of their covalent radii plus 0.1 Å, and hollows of different stacking aren't told apart.", "search": "The learned potential PET-MAD began 18 scans and 40 guesses with the bonds half made, and refined the lowest, which it also tried at 24 other places. Another learned potential climbed from 32 copies of the lowest tops. DFT tried 3 of the lowest paths, and a lower one may exist. Moves between sites and conformers are taken to be faster than the step. One calculator jumped between all these structures, which is the likely cause of any warning on its trajectory's energy.", "known_errors": ["Against 15 barriers of small molecules on Ru, Rh, Ir and NiAl, derived from measurements (three are those of functionals that match molecular beams, one of them RPBE), the mean absolute error was 0.41 eV (46% of the mean size) in rev-vdW-DF2, 0.50 (55%) in r²SCAN+rVV10, 0.35 (39%) in optB88-vdW and 0.16 (18%) in RPBE. On average rev-vdW-DF2 put the 7 from the gas 0.56 eV (77%) too low, the 5 splittings on the surface 0.29 eV (31%) too low and the 3 recombinations 0.28 eV (22%) too high. In rev-vdW-DF2, 29 differences between them of over 0.2 eV (0.87 on average) were 58% off, and 86% had the right sign. So rev-vdW-DF2 missed our pass mark (0.2 eV and 25%, with differences under 50% off and 85% right in sign). RPBE met it. Trends between faces are barely tested. No measured case had a halogen, a precursor or a large ligand, or was on Mo or a silicide.", "A random 162 steps were searched again on PET-MAD alone, about three times as hard and from another seed. In rev-vdW-DF2 its top was over 0.1 eV lower (about 14% of a typical barrier) in 24, and that much higher in 11. Only 10 of the lower ones were converged saddles that lead to the products, and those were at most 0.5 eV lower.", "As a test of the program alone, VASP made r²SCAN+rVV10 single points on the same structures for 1099 steps of smaller fragments without spin. Its barriers differed from our DFT code's by a mean 0.004 eV (0.6% of their mean size), and by at most 0.03."], "outcome": "The top is a saddle that was converged on DFT's forces, with a negative curvature along its mode. DFT relaxations from its two sides gave the structures before and after it. Those could stop at 0.05 eV/Å, so either may be a shelf and no true minimum.", "top_above_the_reactants_eV": {"rev-vdW-DF2": 0.79, "r²SCAN+rVV10": 0.87, "optB88-vdW": 0.78, "RPBE": 0.83, "range": "0.09 eV, 11% of their mean size (0.09 eV without RPBE)"}, "top_above_the_free_molecule_eV": {"rev-vdW-DF2": -0.68, "r²SCAN+rVV10": -0.83, "optB88-vdW": -0.67, "RPBE": -0.03, "range": "0.80 eV, 145% of their mean size (0.16 eV without RPBE)", "signs": "too near zero to tell"}, "reaction_energy_eV": {"rev-vdW-DF2": -0.37, "r²SCAN+rVV10": -0.43, "optB88-vdW": -0.45, "RPBE": -0.4, "range": "0.08 eV, 19% of their mean size (0.08 eV without RPBE)", "signs": "agree"}, "rates": {"about": "By transition-state theory, at kT/h over the highest in free energy of the top and the two sides, with no tunnelling, diffusion or count of equivalent paths. Where two fragments meet, a constant is per site, and is to be multiplied by both coverages. The adsorbate's atoms vibrate harmonically on a rigid slab, with imaginary modes and those under 50 cm⁻¹ raised to that, which understates the entropy of what is loosely bound.", "°C": [200, 300, 400], "forward": {"rev-vdW-DF2_zero_point_change_to_the_top_eV": -0.22, "rev-vdW-DF2_prefactor_over_the_top_at_300_°C_per_s": "3.8e+12", "log10_rate_constant_per_s": {"rev-vdW-DF2": [6.4, 7.6, 8.4], "r²SCAN+rVV10": [5.6, 6.9, 7.8], "optB88-vdW": [6.6, 7.7, 8.5], "RPBE": [6.0, 7.2, 8.1], "range": [1.0, 0.8, 0.7], "range_without_RPBE": [1.0, 0.8, 0.7]}}, "backward": {"rev-vdW-DF2_zero_point_change_to_the_top_eV": -0.05, "rev-vdW-DF2_prefactor_over_the_top_at_300_°C_per_s": "1.6e+12", "log10_rate_constant_per_s": {"rev-vdW-DF2": [0.4, 2.4, 3.9], "r²SCAN+rVV10": [-1.1, 1.3, 2.9], "optB88-vdW": [-0.4, 1.8, 3.4], "RPBE": [-0.4, 1.8, 3.4], "range": [1.5, 1.1, 1.0], "range_without_RPBE": [1.5, 1.1, 1.0]}}, "from_the_gas": {"about": "Of an ideal gas that is trapped at every collision, and then either leaves or takes this step, on 15 sites a nm².", "collisions_per_site_and_s_at_10_Pa": [14000.0, 13000.0, 12000.0], "log10_chance_per_collision": {"rev-vdW-DF2": [0.0, 0.0, 0.0], "r²SCAN+rVV10": [0.0, 0.0, 0.0], "optB88-vdW": [0.0, 0.0, 0.0], "RPBE": [-2.6, -2.7, -2.8], "range": [2.6, 2.7, 2.8], "range_without_RPBE": [0.0, 0.0, 0.0]}}}, "in_rev-vdW-DF2": {"apart": {"CH3NH2*": "N to 1 Si", "CH3NH*": "N to 1 Si", "H*": "H to 1 Si"}, "along_the_path": {"before": {"eV_against_the_top_on_the_structures_mesh": -0.77, "parting_N5–H6_Å": 1.03, "bonded": "N to 1 Si"}, "top": {"eV_against_the_top_on_the_structures_mesh": 0.0, "parting_N5–H6_Å": 1.52, "bonded": "N to 1 Si; H to 1 Si"}, "after": {"eV_against_the_top_on_the_structures_mesh": -0.42, "parting_N5–H6_Å": 2.62, "bonded": "N to 1 Si; H to 1 Si"}}, "at_the_top": {"bonds_to_the_slab_Å": {"N5–Si(s)": [1.81], "H6–Si(s)": [1.71]}, "own_bonds_Å": {"C1–H2": 1.1, "C1–H3": 1.1, "C1–H4": 1.1, "C1–N5": 1.47, "N5–H7": 1.03}, "bader_charge_e": -0.64, "bader_charges_e": {"C1": 0.32, "H2": 0.03, "H3": 0.02, "H4": 0.02, "N5": -1.31, "H6": -0.09, "H7": 0.37}, "work_function_eV": {"clean": 4.92, "with_it": 4.28}, "largest_move_of_a_slab_atom_Å": 0.16, "wavenumbers_cm-1": "1104i 92 95 119 254 323 511 637 918 1024 1053 1070 1129 1314 1399 1435 1447 2926 2993 3012 3375", "structure_Å": "C1 0.00 0.00 2.77; H2 0.17 -1.03 2.44; H3 -0.81 0.00 3.51; H4 0.93 0.37 3.23; N5 -0.39 0.81 1.60; H6 -1.75 0.35 1.11; H7 -0.58 1.79 1.86; Si(s) 0.42 0.69 -0.02; Si(s) -2.78 -0.19 -0.14"}}, "notes": ["No barrier was sought between the gas and its adsorbed state."], "run_times": ["a search for a fragment's poses with the learned potential PET-MAD (97 atoms): 303 s on 16 vCPUs (AMD EPYC).", "a search for a step's saddles with the learned potential PET-MAD (97 atoms): 863 s on 16 vCPUs (AMD EPYC).", "rev-vdW-DF2 search for a saddle and its ends in our DFT code, with the learned potential PET-MAD choosing the steps, 2 runs (97 atoms): 559 to 822 s each on 16 vCPUs (AMD EPYC, Intel Xeon).", "rev-vdW-DF2 relaxation of a slab in our DFT code (90 atoms): 40 s on 16 vCPUs (AMD EPYC).", "rev-vdW-DF2 single point on a slab in our DFT code, with a search for lower electronic states, 3 runs (90 to 97 atoms): 27 to 255 s each on 16 vCPUs (AMD EPYC).", "r²SCAN+rVV10 single point on a slab in our DFT code, with a search for lower electronic states, 2 runs (90 to 97 atoms): 126 to 217 s each on 16 vCPUs (AMD EPYC).", "optB88-vdW single point on a slab in our DFT code, with a search for lower electronic states, 2 runs (90 to 97 atoms): 44 to 89 s each on 16 vCPUs (AMD EPYC).", "RPBE single point on a slab in our DFT code, with a search for lower electronic states, 2 runs (90 to 97 atoms): 29 to 74 s each on 16 vCPUs (AMD EPYC).", "searches for saddles and their ends with a learned potential, and not DFT (97 atoms): 30 s on one shared H100.", "rev-vdW-DF2 force constants of an adsorbate by finite differences in our DFT code, 2 runs (97 atoms): 430 to 561 s each on 16 vCPUs (AMD EPYC)."]}